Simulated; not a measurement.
{"formula": "MnHf5N6", "space_group": "C2/m", "property": "orbital make-up of the electronic states", "method": {"name": "r²SCAN, with Löwdin's projections of the states", "program": "our DFT code", "known_error": "In our tests on 61 crystals, our DFT code and VASP agreed within 0.05 eV on a centre and 1 point on a share nine times in ten, but another choice of orbitals often changes a share by 10 to 60% of itself, and typically moves a centre by 0.1 eV, or by 0.3 for an early metal's d and 0.7 for a metal's p."}, "notes": ["Our DFT code projects the states on free atoms' orbitals, made orthogonal by Löwdin's method, and our own script averages over energy, so counts and shares are approximate.", "A shell's centre is the mean energy of the middle 80% of its filled states, over all its element's atoms, and its marks are the means around their 10% and 90% points. Its count includes its share of the bonds, so a formally empty shell has one too.", "What a shell has below the lowest energy that is counted, as in the 2s bands of N, O and F, is left out, so its count can be short.", "Energies are from the Fermi level, and states are counted down to −12 eV. A shell may have gaps between its marks, so its centre is a mean and needn't be a level. Weight in a distant band can pull a mark far out, and the centre too.", "Densities of states are of both spins, and are converged to about 5%, except beside narrow peaks and in dips. Those at the Fermi level are averaged over about 0.1 eV, so beside a steep edge they take in its tail.", "The rest of the states lies in shells that aren't named, such as most elements' outer s, or in no orbital, as between the atoms. Most metals' empty p shells aren't projected on, so their neighbours' counts and shares take in part of that weight.", "These states are calculated without spin–orbit coupling, which would split Hf 5d.", "The remaining notes are on the crystal's structure and ground state.", "r²SCAN can give a metal moments that are too large, or that the real one lacks, and can choose the wrong order."], "values": {"filled_shells": {"Mn 3d": {"electrons_per_atom": 5.4, "centre_eV": -3.36, "lower_mark_eV": -6.0, "upper_mark_eV": -1.4}, "Hf 5d": {"electrons_per_atom": 2.3, "centre_eV": -4.84, "lower_mark_eV": -7.5, "upper_mark_eV": -0.6}, "N 2p": {"electrons_per_atom": 4.2, "centre_eV": -5.61, "lower_mark_eV": -7.4, "upper_mark_eV": -3.4}}, "states_at_the_fermi_level_per_eV_per_atom": 0.26, "mean_states_per_eV_per_atom_in_ranges_from_the_fermi_level": {"−1.5 to 0 eV": 0.21, "−0.3 to 0 eV": 0.24, "0 to 0.3 eV": 0.25, "0 to 1.5 eV": 0.31}, "shares_at_the_fermi_level_percent": {"Hf 5d": 73, "N 2p": 18, "Mn 3d": 5, "the rest": 4}, "states_at_the_fermi_level_per_eV_per_atom_of_its_element": {"Mn 3d": 0.16, "Hf 5d": 0.46, "N 2p": 0.096}}, "structure": {"cell": {"a": 5.527, "b": 9.577, "c": 5.524, "beta": 109.48}, "sites": [["Mn", "2a", 0, 0, 0], ["Hf", "2d", 0, 0.5, 0.5], ["Hf", "4g", 0, 0.3342, 0], ["Hf", "4h", 0, 0.1614, 0.5], ["N", "4i", 0.2531, 0, 0.7518], ["N", "8j", 0.2464, 0.3311, 0.745]], "relaxed_in": "r²SCAN", "starting_structure": "a calculated one from the Alexandria database"}, "ground_state": {"method": "r²SCAN", "program": "our DFT code", "energy_above_hull_meV_per_atom": 30, "magnetic_order": "antiferromagnetic"}, "notes_on_the_results": {"notes": ["Within 1.5 eV of the Fermi level the density of states, per eV and atom and averaged over about 0.1 eV, is highest (0.52) at the lower end of that range. Within 1.5 eV of the Fermi level it is lowest (0.15) at −1.05 eV."]}, "run_times": {"this_property": ["Our DFT code, r²SCAN single point with density of states (48 atoms, 5×5×5 k-mesh, 10×10×10 k-mesh for the density of states, spin-polarised): 24 min on 16 vCPUs (Intel Xeon)."]}}